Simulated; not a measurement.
{"formula": "Cu3Au", "space_group": "Pm-3m", "property": "the elastic constants, and the bulk, shear and Young's moduli", "method": {"name": "small strains, starting from the crystal as relaxed in PBE+D3", "program": "our DFT code", "run_in": "PBE+D3", "as_run": ["Our DFT code strained the relaxed crystal, in PBE+D3."], "in_general": "The cell is strained slightly along each independent direction, its atoms are relaxed, and the elastic constants are read from the stresses, in the ground state's own method and magnetic order. The moduli are Hill's means for a dense polycrystal at 0 K. They say how a perfect crystal gives at first, and nothing of when it yields or breaks. Our DFT code, VASP or ABINIT gives the forces and stresses, and our own scripts fit the constants to them. Outside our DFT code they also relax the atoms, and they correct VASP's stress for its cutoff."}, "notes": ["Our DFT code strained the relaxed crystal, in PBE+D3."], "values": {"bulk_modulus_in_GPa": 167, "shear_modulus_in_GPa": 58, "Young's_modulus_in_GPa": 155}, "structure": {"cell": {"a": 3.719}, "sites": [["Cu", "3c", 0, 0.5, 0.5], ["Au", "1a", 0, 0, 0]], "relaxed_in": "PBE+D3", "starting_structure": "a measured one from the Crystallography Open Database"}, "notes_on_the_results": {"notes": ["Elastic constants in GPa (atoms relaxed under strains of about 2%): C₁₁ = 211, C₁₂ = 145, C₄₄ = 83.2.", "A polycrystal, by Hill's mean: bulk modulus 167 GPa, shear modulus 57.5 GPa, Young's modulus 155 GPa, Poisson's ratio 0.35."]}, "run_times": {"this_calculation": ["Our DFT code, PBE+D3 relaxation in a fixed cell for the elastic constants, 2 runs (4 atoms, 20×20×20 k-mesh, 1 step): 8 to 13 s each on 16 vCPUs."]}}